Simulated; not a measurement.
{"material": "amorphous Hf₀.₈Pr₀.₂O₁.₉ on GaN", "family": "amorphous insulators on GaN and silicon carbide", "design": {"channel": "GaN", "host": "Hf", "guest": "Pr", "share": 0.2, "nitrogen": 0}, "what": "one cell of amorphous Hf₀.₈Pr₀.₂O₁.₉", "formula": "Hf24Pr6O57", "method": "Quenched from the melt with the learned potential PET-MAD, which also gave the vibrations, and relaxed with its cell in r²SCAN (our DFT code). The gap with vibrations is from one snapshot, so its difference from the gap at rest is noisy. A gap is at Γ. It passes over one filled level for every 20 anions, and up to as many empty ones that are spread over fewer than ten atoms. The optical permittivity is from r²SCAN in VASP.", "check_against_measurements": {"summary": "Barriers for holes were compared with 18 photoemission values from three groups, mostly of simple oxides on GaN. A change of insulator within one group's values was 0.63 eV off, against 1.03 eV for predicting no change, but among the metal oxides alone it was hardly better than predicting no change. Barriers for electrons failed the same check (1.6 eV off, no better than no change), and oxynitrides, the interface's own dipole and the other properties are unchecked.", "properties": {"barrier for holes": {"bar": "missed, with an error in a change of 0.63 eV, where 0.5 was allowed and predicting no change gives 1.03", "least_change_taken_as_resolved": "0.65 eV"}}, "failed": {"barrier for electrons": "an error in a change of 1.63 eV, against a bar of 0.50 and 1.60 for predicting no change"}}, "known_limit": "Against 12 measured cases on GaN and SiC, ten of this method's conduction edges were within about 0.8 eV, as often high as low. MgO's was about 3 eV too low, and that of an oxide of Al and Ti 1.5 eV too high. So a change in the barrier for electrons between insulators was no better than predicting none. Where our DFT code holds a lanthanide's 4f shell in the core, it uses pslibrary's PAW files with an added f projector. That projector was set by agreement with VASP, so a repeat in VASP isn't wholly independent.", "caveats": ["The learned potential treated Pr as La. DFT has Pr with its 4f shell in the core, so the edges leave out any 4f levels.", "By our own rule, a cell is partly crystallised if its cations' strongest Bragg peak is over half a perfect crystal's. Glassy ones have 0.15 to 0.4 of it, and some lie between.", "The hybrid's gaps of these glasses can miss those of real films by about 2 eV either way. Silica's is 9.9 eV against a measured 8.9 (Afanas'ev and Stesmans, 2000), and MgO's barriers on GaN are 2.3 eV for holes and 0.1 for electrons, against a measured 1.2 and 2.8 (Supardan and colleagues, 2019)."], "quench_ps": 13.8, "partly_crystallised": false, "density_g_cm3": 8.38, "optical_permittivity_zz": 4.143, "gap_ev": {"r2scan": 4.56, "hse06": 5.612, "dielectric_dependent_pbe0": 6.282, "dielectric_dependent_pbe0_with_vibrations": 6.206}, "cations": {"Hf": {"anions_around": 6.042, "median_bond_angstrom": 2.095}, "Pr": {"anions_around": 7.167, "median_bond_angstrom": 2.472}}, "largest_force_left_ev_angstrom": 0.023, "structure_from_learned_potential": {"lattice_angstrom": [[10.661, 0.0, 0.0], [0.0, 10.661, 0.0], [0.0, 0.0, 10.661]], "sites_fractional": [["O", 0.1488, 0.482, 0.7237], ["O", 0.5025, 0.0567, 0.6844], ["Hf", 0.5653, 0.3372, 0.959], ["O", 0.0987, 0.2842, 0.5701], ["Hf", 0.2008, 0.6704, 0.6954], ["O", 0.8544, 0.8001, 0.0932], ["Hf", 0.4756, 0.659, 0.8228], ["O", 0.4183, 0.0202, 0.0057], ["O", 0.6401, 0.246, 0.7975], ["Hf", 0.7538, 0.4438, 0.39], ["O", 0.0188, 0.6866, 0.2844], ["O", 0.3756, 0.6022, 0.6499], ["Hf", 0.0722, 0.7807, 0.4405], ["O", 0.3671, 0.2971, 0.6742], ["Hf", 0.293, 0.3991, 0.8158], ["O", 0.4894, 0.6859, 0.0024], ["O", 0.7071, 0.1319, 0.5666], ["O", 0.485, 0.8737, 0.199], ["O", 0.7017, 0.892, 0.4362], ["O", 0.0914, 0.3398, 0.158], ["O", 0.3597, 0.824, 0.7849], ["O", 0.7166, 0.4509, 0.9419], ["O", 0.6389, 0.682, 0.2287], ["O", 0.829, 0.4755, 0.2146], ["O", 0.3727, 0.3037, 0.9599], ["Hf", 0.7152, 0.049, 0.7595], ["Hf", 0.0383, 0.1123, 0.8716], ["Pr", 0.918, 0.3833, 0.0098], ["Hf", 0.3448, 0.9619, 0.6286], ["O", 0.9029, 0.0981, 0.7423], ["O", 0.5842, 0.6856, 0.5173], ["O", 0.5118, 0.4275, 0.1226], ["Hf", 0.5206, 0.2805, 0.2638], ["O", 0.1997, 0.8291, 0.5829], ["O", 0.5404, 0.0868, 0.2877], ["O", 0.9235, 0.4063, 0.4536], ["Pr", 0.0162, 0.0729, 0.5388], ["Hf", 0.7628, 0.7467, 0.5673], ["Pr", 0.3197, 0.9987, 0.2818], ["O", 0.9964, 0.5906, 0.0414], ["Hf", 0.5899, 0.0102, 0.0947], ["Hf", 0.5591, 0.2357, 0.6183], ["O", 0.2902, 0.5828, 0.8796], ["O", 0.2523, 0.0859, 0.5078], ["O", 0.1759, 0.0781, 0.0475], ["O", 0.2914, 0.4441, 0.4344], ["O", 0.7566, 0.8773, 0.7066], ["O", 0.595, 0.2038, 0.0883], ["Hf", 0.9932, 0.4494, 0.6229], ["O", 0.9322, 0.1696, 0.0122], ["O", 0.0065, 0.9414, 0.9323], ["Hf", 0.2786, 0.2739, 0.514], ["O", 0.0944, 0.6103, 0.5363], ["O", 0.8028, 0.6366, 0.4068], ["Hf", 0.7183, 0.4779, 0.7503], ["O", 0.0942, 0.7242, 0.8379], ["O", 0.9087, 0.0941, 0.3664], ["O", 0.1155, 0.933, 0.339], ["O", 0.7494, 0.0031, 0.1987], ["O", 0.4992, 0.4635, 0.8186], ["O", 0.4039, 0.6682, 0.3445], ["O", 0.4212, 0.9046, 0.4637], ["O", 0.656, 0.6587, 0.7717], ["Hf", 0.4689, 0.6036, 0.1653], ["O", 0.2177, 0.8228, 0.0653], ["Pr", 0.1115, 0.4879, 0.3062], ["O", 0.2711, 0.5633, 0.1472], ["Hf", 0.8343, 0.663, 0.2171], ["O", 0.8878, 0.3869, 0.7651], ["Pr", 0.8775, 0.7776, 0.8849], ["O", 0.3292, 0.228, 0.2367], ["O", 0.8519, 0.5942, 0.6556], ["O", 0.4639, 0.2498, 0.4559], ["O", 0.9315, 0.845, 0.531], ["Hf", 0.2759, 0.9406, 0.9326], ["Hf", 0.5517, 0.8072, 0.3629], ["Pr", 0.9606, 0.9917, 0.155], ["Hf", 0.1688, 0.6534, 0.0136], ["O", 0.1424, 0.2941, 0.8972], ["Hf", 0.4511, 0.5505, 0.4794], ["O", 0.6433, 0.4148, 0.5822], ["O", 0.6875, 0.9874, 0.9316], ["O", 0.5554, 0.4618, 0.3493], ["O", 0.2089, 0.036, 0.7764], ["Hf", 0.7236, 0.0781, 0.3731], ["O", 0.7025, 0.2685, 0.3336], ["Hf", 0.2297, 0.2519, 0.075]]}, "structure_after_r2scan": {"lattice_angstrom": [[10.412, -0.108, 0.345], [-0.108, 10.9, 0.021], [0.345, 0.021, 10.561]], "sites_fractional": [["O", 0.1478, 0.4807, 0.7277], ["O", 0.5025, 0.0546, 0.6819], ["Hf", 0.561, 0.3403, 0.9626], ["O", 0.0888, 0.2664, 0.5934], ["Hf", 0.1937, 0.671, 0.7018], ["O", 0.8788, 0.7936, 0.0806], ["Hf", 0.4717, 0.6649, 0.8144], ["O", 0.4208, 0.0236, 0.0048], ["O", 0.6273, 0.2446, 0.8003], ["Hf", 0.7605, 0.438, 0.3964], ["O", 0.0236, 0.6913, 0.2869], ["O", 0.3713, 0.6005, 0.6516], ["Hf", 0.0745, 0.7762, 0.4463], ["O", 0.3659, 0.303, 0.6774], ["Hf", 0.2935, 0.4076, 0.8207], ["O", 0.4975, 0.6888, 0.9914], ["O", 0.7149, 0.1326, 0.5627], ["O", 0.4917, 0.8801, 0.1942], ["O", 0.7041, 0.8915, 0.429], ["O", 0.0801, 0.3351, 0.1699], ["O", 0.3517, 0.8266, 0.7859], ["O", 0.716, 0.4544, 0.9448], ["O", 0.6434, 0.6826, 0.2187], ["O", 0.8146, 0.4703, 0.2123], ["O", 0.3664, 0.318, 0.9692], ["Hf", 0.6954, 0.0412, 0.7466], ["Hf", 0.0387, 0.1283, 0.8518], ["Pr", 0.9117, 0.3742, 0.0207], ["Hf", 0.3395, 0.9627, 0.6261], ["O", 0.9012, 0.0671, 0.7397], ["O", 0.5734, 0.6866, 0.5074], ["O", 0.511, 0.4308, 0.1328], ["Hf", 0.5248, 0.2843, 0.2688], ["O", 0.1914, 0.8313, 0.5942], ["O", 0.541, 0.0925, 0.2846], ["O", 0.94, 0.4086, 0.4473], ["Pr", 0.0098, 0.0634, 0.5263], ["Hf", 0.7515, 0.7332, 0.5682], ["Pr", 0.3217, 0.0056, 0.2783], ["O", 1.0, 0.5689, 0.0762], ["Hf", 0.5948, 0.0187, 0.0907], ["Hf", 0.5624, 0.2394, 0.6185], ["O", 0.2819, 0.5913, 0.8808], ["O", 0.2489, 0.0842, 0.505], ["O", 0.1858, 0.0759, 0.0865], ["O", 0.2817, 0.4341, 0.437], ["O", 0.7282, 0.8745, 0.6971], ["O", 0.6032, 0.2118, 0.0864], ["Hf", 0.9996, 0.4422, 0.6233], ["O", 0.935, 0.1629, 0.0068], ["O", 0.0467, 0.9595, 0.9258], ["Hf", 0.2751, 0.2688, 0.5213], ["O", 0.107, 0.61, 0.5357], ["O", 0.8005, 0.6286, 0.4029], ["Hf", 0.7216, 0.4771, 0.7525], ["O", 0.073, 0.7137, 0.8483], ["O", 0.9132, 0.0955, 0.35], ["O", 0.1127, 0.9316, 0.348], ["O", 0.7533, 0.0015, 0.1897], ["O", 0.4998, 0.471, 0.8207], ["O", 0.3968, 0.6687, 0.3351], ["O", 0.4183, 0.903, 0.4586], ["O", 0.6543, 0.6559, 0.7446], ["Hf", 0.4728, 0.6073, 0.1555], ["O", 0.2088, 0.8282, 0.0675], ["Pr", 0.1151, 0.4942, 0.3019], ["O", 0.2726, 0.5723, 0.1402], ["Hf", 0.8453, 0.6541, 0.2067], ["O", 0.8884, 0.3784, 0.7693], ["Pr", 0.8817, 0.8297, 0.8672], ["O", 0.3283, 0.2335, 0.2455], ["O", 0.8587, 0.5839, 0.6494], ["O", 0.4645, 0.2427, 0.4612], ["O", 0.9275, 0.8346, 0.5431], ["Hf", 0.2678, 0.9523, 0.9358], ["Hf", 0.5553, 0.8087, 0.3548], ["Pr", 0.9759, 0.9824, 0.1551], ["Hf", 0.1584, 0.6612, 0.0215], ["O", 0.1413, 0.2936, 0.9034], ["Hf", 0.4351, 0.5561, 0.4709], ["O", 0.6639, 0.4022, 0.5865], ["O", 0.6986, 0.9834, 0.9266], ["O", 0.558, 0.4575, 0.367], ["O", 0.2229, 0.0529, 0.7748], ["Hf", 0.7237, 0.0773, 0.3652], ["O", 0.7069, 0.2666, 0.3349], ["Hf", 0.2239, 0.2506, 0.0895]]}, "run_times": ["r²SCAN and HSE06 on the channel's crystal in our DFT code (4 atoms): 11 s on 16 vCPUs (Intel Xeon).", "melt, quench and vibrations of the glass with PET-MAD, 6 runs (87 atoms): 1,270 to 1,957 s each on 4 vCPUs (AMD EPYC).", "r²SCAN relaxation of the glass in our DFT code, 6 runs (87 atoms): 166 to 411 s each on 16 vCPUs (AMD EPYC, Intel Xeon).", "levels of the glass in our DFT code, once with HSE06 and twice with dielectric-dependent PBE0, 6 runs (87 atoms): 377 to 955 s each on 16 vCPUs (AMD EPYC, Intel Xeon).", "melt and quench of the insulator on the channel with PET-MAD, 10 runs (293 atoms): 583 to 1,650 s each on 16 vCPUs (AMD EPYC, Intel Xeon).", "r²SCAN relaxation of the stack in our DFT code, 10 runs (383 atoms): 547 to 2,046 s each on 16 vCPUs (AMD EPYC, Intel Xeon)."]}